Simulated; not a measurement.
{"formula": "BaAg2SnTeS3", "space_group": "P1", "property": "Pockels effect", "method": {"name": "r²SCAN perturbation theory for χ⁽²⁾, the Raman tensors and the Born charges, and r²SCAN+rVV10 finite displacements for the vibrations at Γ, in a clamped cell at 0 K and at low optical frequency", "program": "The DFT code, with our own scripts for combining those by Veithen, Gonze and Ghosez's formula", "known_error": "In our tests on three crystals whose gaps in r²SCAN are under 1.5 eV, CdSe's r was 0.9 times the measured one, GaAs's 1.4 times, and CuCl's had the wrong sign."}, "notes": ["r is in Voigt's notation, with x along a and y in the plane of a and b. Symmetry gives the entries that aren't listed, and all change sign in the inverted crystal.", "Each largest value is over all polarisations of the light and directions of the field. The field's sense, which isn't given, is the one that makes r positive, and its parts' signs follow that.", "A field E changes the refractive index n by −n³rE/2.", "The electrons' and the ions' parts are given for the six largest entries only.", "Where a cation has a lone pair, as Pb, Bi and Sn can, r²SCAN can greatly overstate the polar distortion, as it did in PbTiO₃ and Sn₂P₂S₆.", "The values leave out spin–orbit coupling.", "The remaining notes are on the crystal's structure and ground state.", "r²SCAN+rVV10 puts Cu's and Ag's filled d levels too high, so such a compound's gap is typically 0.6 to 1.1 eV too narrow, and can close."], "structure": {"cell": {"a": 6.389, "b": 6.461, "c": 6.669, "alpha": 112.55, "beta": 114.4, "gamma": 99.25}, "sites": [["Ag", "1a", 0, 0, 0], ["Ag", "1a", 0.3959, 0.3337, 0.018], ["Ba", "1a", 0.2113, 0.6538, 0.5408], ["Sn", "1a", 0.661, 0.1116, 0.4729], ["Te", "1a", 0.0372, 0.5102, 0.9189], ["S", "1a", 0.2908, 0.143, 0.4709], ["S", "1a", 0.6545, 0.1035, 0.1055], ["S", "1a", 0.7195, 0.7677, 0.5132]], "relaxed_in": "r²SCAN+rVV10", "starting_structure": "a calculated one from the Open Quantum Materials Database"}, "values": {"largest_r_pm_per_V": 22.4, "largest_n3r_pm_per_V": 371, "largest_n3r_over_the_permittivity_along_the_field_pm_per_V": 17.8, "of_the_largest_r": {"light_polarised": "at θ = 47° from z and φ = −158° from x", "field": "at θ = 14° from z and φ = 143° from x", "electrons_part_pm_per_V": 1.96, "ions_part_pm_per_V": 20.4, "clamped_permittivity_along_the_field": 23.7, "vibrations_that_give_most": [{"frequency_cm-1": 26, "part_pm_per_V": 17.8, "kinetic_energy": "83% on Ag"}]}, "of_the_largest_n3r_over_the_permittivity": {"light_polarised": "at θ = 39° from z and φ = −153° from x", "field": "at θ = 40° from z and φ = −143° from x", "refractive_index": 2.57, "r_pm_per_V": 17.2, "electrons_part_pm_per_V": 2.33, "ions_part_pm_per_V": 14.9, "clamped_permittivity_along_the_field": 16.4, "vibrations_that_give_most": [{"frequency_cm-1": 26, "part_pm_per_V": 12.6, "kinetic_energy": "83% on Ag"}]}, "r_pm_per_V": {"r53": -12.8, "r43": -10.9, "r13": 8.97, "r23": -6.05, "r33": 4.49, "r62": -3.79, "r42": -3.34, "r52": -3.18, "r22": 2.93, "r51": 2.68, "r31": -2.32, "r12": 1.93, "r41": 1.6, "r21": -1.42, "r32": -1.12, "r11": -0.52, "r61": 0.17, "r63": 0.06}, "electrons_parts_pm_per_V": {"r53": -0.77, "r43": -1.41, "r13": 0.81, "r23": -1.6, "r33": 0.51, "r62": -1.01}, "ions_parts_pm_per_V": {"r53": -12.0, "r43": -9.48, "r13": 8.16, "r23": -4.45, "r33": 3.98, "r62": -2.78}, "refractive_indices_for_light_polarised": {"at θ = 80° from z and φ = −149° from x": 2.47, "at θ = 62° from z and φ = 116° from x": 2.636, "at θ = 30° from z and φ = −42° from x": 2.758}}, "ground_state": {"method": "r²SCAN+rVV10", "program": "dft", "energy_above_hull_meV_per_atom": 56, "magnetic_order": "none"}, "notes_on_the_results": {"notes": ["The electrons' response keeps r²SCAN's own gap, which is about 0.8 eV on its k-mesh, though a mesh can miss the band edges. The cell is clamped, as above its acoustic resonances, so the part that a piezoelectric strain adds is left out.", "An assumed error of 0.06 eV/Å² in the force constants could change the largest r by about 4.43 pm/V.", "The product n³r is largest for about the same light and field as r.", "An assumed error of 0.06 eV/Å² in the force constants could change the r in the largest n³r over the permittivity by about 3.14 pm/V."]}, "run_times": {"this_property": ["r²SCAN DFPT Raman tensors and χ⁽²⁾ with their ground state (8 atoms, 4×4×4 k-mesh, 448-point k-mesh for the density and further k-points of its own for the field's response): 7.8 min on 16 vCPUs (AMD EPYC).", "r²SCAN+rVV10 finite-difference Γ-point phonons with their ground state, 2 runs (8 atoms): 5.6 min (5×5×5 k-mesh) and 7.1 min (448 k-points) on 16 vCPUs.", "r²SCAN DFPT permittivity and Born charges with their ground state (8 atoms, 5×5×5 k-mesh, further k-points of its own for the field's response): 69 s on 16 vCPUs (Intel Xeon).", "Together these used 5.7 vCPU-hours."]}}